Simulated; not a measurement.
{"material": "amorphous Hf₅₈Zr₃₄Ti₈ oxide", "family": "amorphous high-κ oxides", "design": {"base": "Hf", "second": "Zr", "second_percent": 34, "third": "Ti", "third_percent": 8, "fourth": null, "fourth_percent": 0, "nitrogen": 0}, "nominal_atomic_percent": {"Hf": 19.33, "O": 66.67, "Ti": 2.67, "Zr": 11.33}, "method": "The learned potential PET-MAD-S 1.6 cooled 6 melts of about 100 atoms (starting temperature 4200 to 4500 K) at 93 to 99 K/ps, with its pressure corrected to DFT's, to 45% of their starting temperature, and then to 300 K in a few ps. r²SCAN+rVV10 then relaxed each glass's atoms and volume at 0 K. Springs kept the hot anions from pairing. So fast a quench leaves more disorder than a real glass has, and the composition may really crystallise or unmix. VASP then calculated the cells in r²SCAN+rVV10 at one k-point, without spin. A cell counts as relaxed if no force is over 0.15 eV/Å. A learned potential proposes how the ions follow a strain or a field, and directions in which it slides are pinned. That can leave one cell's modulus a fifth too high. The moduli are Voigt's averages, an upper bound. Neighbours are counted within 1.32 times the cation's usual distance to its three nearest anions, and their means are over the cations. The mean bond length averages each kind of bond's median. The formation energy is from the elements' crystals and molecules, whose runs had their own cutoff and k-meshes, with no correction. The electrons' responses are plain r²SCAN's. The spectrum is of independent electrons on a finer mesh, with the empty bands raised by HSE06's shift. Tauc's line is fitted where α is 30,000 to 200,000 per cm, and no gap is given where it ends well below the cells' lowest transitions. The index is at 633 nm, from ε∞ in a finite field, with that spectrum's dispersion.", "check_against_measurements": {"summary": "Against measurements on dense films and bulk glasses of oxides and oxynitrides, this method's mean error, and its root-mean-square error in a change, were: density 1% low and 5% (45 cases); Young's modulus 18% low and 21% (29 cases); index 1% high and 3% (34 cases); dielectric constant κ 3% low and 37% (76 cases); Tauc gap 13% low and 23% (31 cases, and 1 with no value). Over amorphous materials of all sorts, they were 1% high and 2% for 50 bond lengths, and 1% high and 13% for 53 coordination numbers. No formation energy or thermal conductivity was compared.", "properties": {"density": {"bar": "met", "least_change_taken_as_resolved": "12%"}, "Young's modulus": {"bar": "missed, with an error in a change of 21% (23% among films), against a bar of 11% and 64% for predicting no change", "least_change_taken_as_resolved": "26%"}, "refractive index": {"bar": "missed, with an error in a change of 4.1% among films, against a bar of 3.5% and 19% for predicting no change", "least_change_taken_as_resolved": "7%"}, "dielectric constant κ": {"bar": "missed, with an error in a change of 37% (45% among films), against a bar of 15% and 90% for predicting no change", "least_change_taken_as_resolved": "57%"}, "Tauc gap": {"bar": "missed, with an error in a change of 23%, against a bar of 9% and 39% for predicting no change", "least_change_taken_as_resolved": "26%"}, "mean bond length": {"bar": "missed, with an error in a change of 2.7% among films, against a bar of 2% and 22% for predicting no change", "least_change_taken_as_resolved": "4%"}, "mean coordination number": {"bar": "missed, with an error in a change of 13% (15% among films), against a bar of 10% and 69% for predicting no change", "least_change_taken_as_resolved": "17%"}}}, "known_limit": "In the comparison with measurements, five of nine films with much La or Zr had a calculated κ of 1.6 to 1.8 times the measured one, though two of LaLuO₃ had a third too little. So a rise in κ that comes from adding either may not be real.", "density_g_per_cm3": {"mean": 7.551, "standard_error": 0.045, "cells": 6}, "youngs_modulus_gpa": {"mean": 136.486, "standard_error": 3.249, "cells": 6}, "refractive_index": {"mean": 2.133, "standard_error": 0.011, "cells": 4}, "static_dielectric_constant": {"mean": 20.292, "standard_error": 0.711, "cells": 4}, "tauc_gap_ev": {"mean": 4.519, "standard_error": 0.056, "cells": 4}, "mean_coordination": {"mean": 6.28, "standard_error": 0.044, "cells": 6}, "mean_bond_length_angstrom": {"mean": 2.095, "standard_error": 0.003, "cells": 6}, "formation_energy_ev_per_atom": {"mean": -3.664, "standard_error": 0.002, "cells": 6}, "reuss_lower_bound_on_youngs_modulus_gpa": 128.002, "neighbours": {"Hf": {"O": {"number": 6.345, "median_distance_angstrom": 2.099}}, "O": {"Hf": {"number": 1.84, "median_distance_angstrom": 2.099}, "Ti": {"number": 0.222, "median_distance_angstrom": 1.938}, "Zr": {"number": 1.078, "median_distance_angstrom": 2.123}}, "Ti": {"O": {"number": 5.562, "median_distance_angstrom": 1.938}}, "Zr": {"O": {"number": 6.338, "median_distance_angstrom": 2.123}}}, "spectrum": {"note": "Near and below the gap it includes the defect states that so fast a quench leaves.", "photon_energy_ev": [3.5, 4.0, 4.5, 5.0, 5.5, 6.0, 6.5, 7.0, 7.5], "epsilon_2": [0.0, 0.0, 0.002, 0.135, 0.662, 1.216, 2.259, 3.618, 4.89]}, "notes_on_the_results": {"remarks": ["HSE06's highest filled and lowest empty levels at Γ, which may be a defect's, lie 4.60, 4.56, 4.70, 4.83 eV apart in the cells. It puts the six levels on each side of the gap 1.24 eV further apart, on average, than r²SCAN does.", "Tauc's line is fitted to the cells' mean r²SCAN spectrum of independent electrons, raised by that much, where α is 30,000 to 200,000 cm⁻¹. α first reaches 10,000 cm⁻¹ at 5.00 eV and 100,000 cm⁻¹ at 5.75 eV.", "The cells' own indices are 2.145, 2.099, 2.140, 2.147, and those cells' mean density is 7.563 g/cm³."]}, "run_times": ["melt and quench on the learned potential PET-MAD-S 1.6 (with VASP's single points, to correct its pressure), 6 runs (99 to 102 atoms): 7,155 to 9,277 s each on 4 vCPUs (AMD EPYC).", "r²SCAN+rVV10 relaxation in VASP, 6 runs (99 to 102 atoms): 517 to 2,470 s each on 16 vCPUs (AMD EPYC).", "r²SCAN response to a field in VASP, 4 runs (99 to 102 atoms): 1,044 to 2,633 s each on 16 vCPUs (AMD EPYC, Intel Xeon).", "r²SCAN+rVV10 force constants in VASP, 4 runs (99 to 102 atoms): 600 to 1,123 s each on 16 vCPUs (Intel Xeon).", "r²SCAN+rVV10 elastic constants in VASP, 6 runs (99 to 102 atoms): 1,184 to 1,765 s each on 16 vCPUs (AMD EPYC, Intel Xeon).", "HSE06 levels in VASP, 4 runs (99 to 102 atoms): 249 to 367 s each on 16 vCPUs (AMD EPYC, Intel Xeon).", "r²SCAN optical spectrum in VASP, 4 runs (99 to 102 atoms): 760 to 1,084 s each on 16 vCPUs (AMD EPYC, Intel Xeon)."]}